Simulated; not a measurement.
{"formula": "PrGeBO5", "space_group": "P3_1", "property": "large polarons", "method": {"name": "r²SCAN, by Fröhlich's model and Feynman's solution of it, from the band masses, the Born charges and the vibrations at Γ", "program": "our DFT code", "known_error": "In our tests on six simple semiconductors and halides, the electrons' coupling lay within 20% of the value that follows from measurements in five (listed by Devreese, arXiv:cond-mat/0004497) and was half of it in CuCl (whose measured phonon we took from memory), and holes, edges of d or f bands and compounds of Pb, Bi or Po weren't tested; none of those tests used our PAW files with 4f in the core."}, "notes": ["With 4f held in the core, the band edges are those of the other electrons, and the real crystal may have a 4f level between them.", "Masses are in electron masses, at the polar phonons' energy from each band edge, and α is the Fröhlich coupling. The model leaves out short-range forces, which can trap a carrier whatever its α.", "Here k is in the reciprocal vectors of the cell that is given.", "The remaining notes are on the crystal's structure and ground state.", "Pr is calculated as trivalent, with its 4f electrons held in the core, so their moment and levels are left out. Its PAW file is pslibrary's, regenerated with an added f projector that was set by agreement with VASP.", "Pr's filled 4f level can really lie above the anions' bands, and narrow the gap greatly.", "The gap in r²SCAN is usually too narrow, unless a real 4f level lies inside it."], "caution": "Some of these results are doubtful; see the notes after them.", "structure": {"cell": {"a": 6.983, "c": 6.802}, "sites": [["Pr", "3a", 0.0021, 0.4156, 0], ["Ge", "3a", 0.4226, 0.0066, 0.1673], ["B", "3a", 0.0163, 0.8996, 0.9697], ["O", "3a", 0.02, 0.0646, 0.1019], ["O", "3a", 0.138, 0.6126, 0.6762], ["O", "3a", 0.1564, 0.3508, 0.3439], ["O", "3a", 0.3259, 0.1411, 0.3278], ["O", "3a", 0.5474, 0.3892, 0.6535]], "relaxed_in": "r²SCAN", "starting_structure": "a calculated one from the Materials Project"}, "values": {"electron_frohlich_coupling": 2.19, "electron_polaron_binding_meV": 142, "electron_polaron_mass_m_e": 0.8, "hole_frohlich_coupling": 7.61, "hole_polaron_binding_meV": null, "hole_polaron_mass_m_e": null, "mean_longitudinal_polar_phonon_meV": 63}, "ground_state": {"method": "r²SCAN", "program": "our DFT code", "energy_above_hull_meV_per_atom": 0, "magnetic_order_without_4f_moments": "none"}, "notes_on_the_results": {"notes": ["ε∞ is 3.43 and ε₀ is 10.4, and 1/ε∞ − 1/ε₀, as a mean over directions, is 0.196. The longitudinal polar modes that screen most lie between 26 and 130 meV. One mean stands for them only roughly.", "Electrons, at Γ: the conductivity mass is 0.52, and α uses ⟨√m⟩² = 0.52. Summed over the polar modes, α is 2.19, and with a mean phonon of 63 meV the length √(ħ/2mω) is 10.7 Å. The polaron is bound by 142 meV, and its mass is 0.80.", "Holes, at a point near k = (0.33, 0.33, 0.01): the conductivity mass is 2.9, and α uses ⟨√m⟩² = 6.4. Summed over the polar modes, α is 7.61, and with a mean phonon of 64 meV the length √(ħ/2mω) is 3.0 Å. The polaron is bound by 581 meV, and its mass is 1200. With the band's anisotropy, the coupling is taken to add to the polaron's mass as α = 13.14 would in a round band. By direction and band, the masses run from about 1.1 to 43 or more, so one mass stands for them only roughly. The polaron's binding and mass count as no value, since so strongly coupled a carrier may well trap itself and hop, which a large polaron's model doesn't describe. At Γ the valence bands are within 0.03 eV of this edge, which a parabola with that conductivity mass wouldn't be, so the holes' values are rough."]}, "run_times": {"this_property": ["Our DFT code, r²SCAN DFPT Γ-point phonons, permittivity and Born charges with their ground state (24 atoms, 4×4×4 k-mesh): 21 min on 16 vCPUs (AMD EPYC).", "Our DFT code, r²SCAN single point with band energies, 4 runs (24 atoms, 4×4×4 k-mesh): from 8 s (bands at 15 k-points) to 28 s (bands at 134 k-points) on 16 vCPUs (AMD EPYC), summing to 64 s.", "Our DFT code, r²SCAN single point with band energies (24 atoms, 4×4×4 k-mesh, bands at 1 k-point): 17 s on 4 vCPUs (AMD EPYC).", "Together these used 6.0 vCPU-hours."]}}